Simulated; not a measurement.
{"formula": "Hf4GeC2As", "space_group": "P-6m2", "property": "relaxed structure and formation energy", "method": {"name": "r²SCAN", "program": "dft", "known_error": "On alloys and other crystals with few anions or none in our tests, it missed measured formation enthalpies by 0.05 eV per atom and volumes by 1.5% on average. Its competing phases and elements may have used any of our builds. Put on one zero, their energies agreed within 0.13 meV per atom in nine of ten, but about one magnetic run in fifty ended in another state."}, "notes": ["A learned potential took the relaxation's first steps, and DFT finished it. No distortion of lower symmetry was looked for, except any that an order of spins or orbitals brings, so the crystal may be unstable against one.", "The values with spin–orbit coupling rest on a further run, with no atom moved. All the others leave it out.", "The hull is built from a list of measured and predicted phases of these elements, in the same method. Most of those were relaxed by a learned potential and then loosely by DFT, which in a few left the potential's cell as it was.", "In our tests the cohesive energies of 22 transition metals missed by 0.4 eV per atom on average, and a compound carries its elements' errors in proportion.", "The states at the Fermi level are averaged over about 0.1 eV.", "A label such as Hf1 counts that element's sites, in the structure's order.", "Our list of phases has no other structure of this formula, so none was compared."], "values": {"formation_energy_eV_per_atom": -0.988, "energy_above_hull_meV_per_atom": 38, "cohesive_energy_eV_per_atom": 6.92, "band_gap_eV": 0.0, "states_at_fermi_level_per_eV_per_atom": 0.3, "unenhanced_sommerfeld_coefficient_mJ_per_K2_per_mol_of_atoms": 0.7, "density_g_per_cm3": 11.61, "volume_Å3_per_atom": 15.83, "magnetic_order": "none", "formation_energy_with_spin_orbit_eV_per_atom": -0.988, "band_gap_with_spin_orbit_eV": 0.0, "states_at_fermi_level_with_spin_orbit_per_eV_per_atom": 0.3, "dimensions_of_bonding": 3, "is_polar": false, "nearest_neighbours_Å": {"Hf–C": 2.3, "Hf–As": 2.71, "Hf–Ge": 2.85}, "neighbours": {"Hf1": "3 C at 2.31 Å, 3 As at 2.71 Å and 10 Hf (3 at 3.15, 6 at 3.37 and 1 at 3.77 Å) [HfC₃As₃ octahedron, angles 77 to 94°]", "Hf2": "3 C at 2.30 Å, 3 Ge at 2.85 Å and 9 Hf (3 at 3.15 and 6 at 3.37 Å)", "Ge": "6 Hf at 2.85 Å [distorted trigonal prism]", "C": "6 Hf (3 at 2.30 and 3 at 2.31 Å)", "As": "6 Hf at 2.71 Å"}, "shortest_distances_of_other_pairs_Å": {"Ge–Ge": 3.37}, "lowest_mixture_of_other_formulas": [{"formula": "Hf3GeC2", "space_group": "P6_3/mmc", "share_of_atoms": 0.75, "formation_energy_eV_per_atom": -0.984, "structure_is_by_analogy": true}, {"formula": "HfAs", "space_group": "P6_3/mmc", "share_of_atoms": 0.25, "formation_energy_eV_per_atom": -1.151, "structure_is_from": "the Materials Project"}], "energy_above_that_mixture_meV_per_atom": 38}, "structure": {"cell": {"a": 3.37, "c": 12.878}, "sites": [["Hf", "2g", 0, 0, 0.3538], ["Hf", "2h", "1/3", "2/3", 0.1618], ["Ge", "1a", 0, 0, 0], ["C", "2i", "2/3", "1/3", 0.2572], ["As", "1d", "1/3", "2/3", 0.5]], "relaxed_in": "r²SCAN", "before_relaxation": {"source": "a calculated one from the Open Quantum Materials Database", "space_group": "P-6m2", "cell": {"a": 3.361, "c": 13.051}, "sites": [["Hf", "2g", 0, 0, 0.3523], ["Hf", "2h", "1/3", "2/3", 0.1627], ["Ge", "1a", 0, 0, 0], ["C", "2i", "2/3", "1/3", 0.2567], ["As", "1d", "1/3", "2/3", 0.5]]}}, "notes_on_the_results": {"notes": ["Through its 3 C and 3 As, Hf1 shares a face with 1 Hf, edges with 9 Hf, and corners with 9 Hf (Hf–C/As–Hf 138 to 180°). Through its 3 C, Hf2 shares edges with 3 Hf, and corners with 9 Hf (Hf–C–Hf 94 to 180°). That count leaves out Ge.", "The formation energy is relative to hcp Hf, diamond Ge, graphite and black As (not its usual form).", "No lower state came from starting with parallel spins."]}, "run_times": {"relaxation_and_ground_state": ["The learned potential PET-MAD, first guess at the structure, which DFT may not use (8 atoms): 18 s on 4 vCPUs (AMD EPYC).", "r²SCAN single point, 5 runs (8 atoms): from 11 s (363 k-points, light settings) to 24 s (900 k-points) on 4 vCPUs (AMD EPYC), summing to 79 s.", "r²SCAN relaxation (8 atoms, 363 k-points, 6 steps): 19 s on 4 vCPUs (AMD EPYC).", "r²SCAN single point with band energies (8 atoms, 432 k-points, bands at 144 k-points): 28 s on 4 vCPUs (AMD EPYC).", "r²SCAN single point with density of states (8 atoms, 243 k-points, 1,944-point k-mesh for the density of states): 26 s on 4 vCPUs (AMD EPYC).", "r²SCAN+SOC single point with density of states (8 atoms, 243 k-points, 1,944-point k-mesh for the density of states): 19 s on 16 vCPUs (AMD EPYC).", "Together these used 16 vCPU-minutes."]}}